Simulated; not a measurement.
{"property": "capture of carriers at a defect's level", "host": "hafnon, HfSiO₄", "formula": "HfSiO4", "space_group": "I4_1/amd", "defect": "a vacancy of Hf", "symbol": "v_Hf", "level": "(-1/-2)", "series": ["Capture at the levels of v_Hf in hafnon, HfSiO₄", "Capture at the (-1/-2) level of v_Hf in hafnon, HfSiO₄, alone and with a neighbouring defect", "Capture at the (-1/-2) level of defects on a site of Hf in hafnon, HfSiO₄", "Capture at the (-1/-2) level of a vacancy on a cation's site, in several hosts"], "method": "Every value is calculated by DFT, and not measured, in our plane-wave PAW DFT code. Each is under its method's name: the screened hybrid HSE06; DD-r²SCAN, which is r²SCAN with a share of 1/ε∞ = 0.269 of unscreened exact exchange; the middle-range hybrid HISS; or plain r²SCAN, whose gap is too narrow. The cell has 180 sites, on r²SCAN's lattice, with one mean-value k-point and smooth cutoffs centred on 510 eV (HSE06 and HISS) and 540 eV (DD-r²SCAN and r²SCAN). Each charge's start came from a search of many sites, shapes and spins in r²SCAN and HSE06, on an earlier build. HSE06 relaxed those starts. To find two states that a downhill path joins, one charge's structure is then given the other charge and relaxed. Each method relaxed both states at those spins, and followed each along the line through the minima, with closed shells kept unpolarised. Lower electronic states were searched for at both minima's structures, and not at the other points. The points take a looser SCF tolerance than the default, which moved a test's energy by under 0.2 meV. Where the carrier leaves its orbital on the defect, the difference of the two curves is extended as a straight line. Levels have Kumagai and Oba's correction (Phys. Rev. B 89, 195205), and count from that method's own band edges. The ions beyond the cell are added, as a second vibration that a point charge displaces, to the relaxation energies, Huang–Rhys factors, light, barriers and cross-sections. Cross-sections follow Alkauskas, Yan and Van de Walle (Phys. Rev. B 90, 075202), on each method's anharmonic curves. All take HSE06's electron–phonon coupling with the bands within 26 meV of the edge, uncorrected for the cell's charge, and a point charge's Sommerfeld factor at HSE06's harmonic mean mass. That analysis is by our own code. There is no spin–orbit coupling, dispersion term, vibrational entropy or narrowing of the gap by vibrations.", "lab_check": {"result": "This kind missed most of the marks that were set before it was compared with measurements. Only its levels passed. The figures are HSE06's, mostly for Si, Ge and GaN, and no gate oxide or silicon nitride was checked.", "levels": "Passed in HSE06 and DD-r²SCAN, and missed in the other two. 55 of 57 were found, and missed by 0.13 eV on average (10% of the gap), and by up to 0.67. DD-r²SCAN's missed by 0.13, HISS's by 0.18 and r²SCAN's by 0.28. Differences within a host missed by 0.14 eV, which is 90% of their mean size, though those over 0.2 eV had the right sign in 93% of pairs. The only three in oxides (Ga₂O₃ and ZnO) were all about 0.4 eV too shallow (34 to 71% of their depth). HSE06's gaps of GaN and AlN are 8% too narrow, and the other hybrids' 5 to 16% too wide. Oxides' gaps may be further off.", "relaxation_energies": "Missed. 20 were too large by 0.17 eV on average (53% of the measured mean), as an offset and not a factor, and the other hybrids' were larger still. In GaN about 0.07 eV of that comes from how the measured ones are defined. Changes within a host were good to 28%, and those over 0.1 eV had the right sign in 96% of pairs. Ten phonon energies were 37% too low, largely as they leave out the ions beyond the cell.", "light": "Missed. All 16 energies were too low, by 0.45 eV on average (17%; DD-r²SCAN's missed by 12% and HISS's by 11%) and by up to 1.3 in ZnO, though changes over 0.2 eV within a host all had the right sign. Ten widths in GaN were within 11% on average, but their order was unreliable.", "cross_sections": "Missed badly. 30 of 44 got a value. The 16 that release under three times their relaxation energy were off by a median factor of 10, and by up to 10⁵. The other 14 were off by a median factor of about 6,000, and by up to 10¹⁰ or more, nearly all too low, as were all 7 at attractive centres.", "barriers": "Missed. The cross-sections' own had a value for only 11, which missed by 0.02 eV on average, or as much as their size. Of the 16 classical barriers on the curves, 8 were under 0.1 eV, and the rest were 0.12 to 2.3 eV. So a high barrier or a small cross-section here doesn't show that the real capture is slow."}, "known_error": "A random sample, of 69 levels of 25 defects, was repeated in HSE06 in a cell about twice as large, at one k-point. In gaps over 2 eV the levels moved by 0.3% of the gap on average, the relaxation energies by 1.5% of their mean and the barriers by 5% of theirs. In narrower gaps those were 1.3%, 7% and 27%, the last mostly in a few cases. Cross-sections typically moved under twofold, but at worst by over 10⁵ (in Ge). By the later, fuller set of those repeats, about one in nine distances between the minima, and one in seven Huang–Rhys factors, moved by 10% or more. Searching 26 crossings in all coordinates changed their barriers by about 20% of their mean, and lowered 5 by over 0.1 eV. In a small cell, VASP's HSE06 repeated 172 sums of the two relaxation energies to 0.3% of their mean in the wider gaps, and to 0.5% in the narrower. In one more it ended in another electronic state, and was 55% higher. A barrier that rests on an extended curve is rough. Searching 61 defects again, with three times the random moves, found a lower state at 7 of their 183 stable charges (4%).", "definitions": "Q is the mass-weighted distance along the straight line from the higher charge's minimum (x = 0) to the lower's (x = 1). A charge's relaxation energy is its energy at the other's structure above its own minimum. Its phonon energy is from the cell's curvature along Q about that minimum, and its Huang–Rhys factor counts the phonons in its relaxation. A barrier on the curves is the least classical energy at which the two states meet, with the carrier at its band's edge. Tunnelling or a crossing off the line can make a real activation energy far lower, and a repulsive centre's field adds to it. Marcus's is (released − λ)²/4λ, for the mean relaxation energy λ, where the two are within twofold. A capture is inverted if it releases more than the final charge's relaxation energy. Light's energies are vertical ones, between the level and that band's edge. They're given where they lie in the gap and both charges keep the carrier on the defect, and don't show that it glows. A width is at half height, for a Gaussian. It takes one vibration along the line for all those in the cell, and so is narrower than they would give wherever soft and stiff ones both take part. A cross-section is for direct capture by many phonons alone, into one final structure, and is the coefficient over √(3kT/m), with the density-of-states mass. It leaves out capture through excited or hydrogen-like states, other vibrations, Auger capture and light, so a real one can be far larger. The carrier is taken to be in its band, though many oxides trap holes by themselves. A host's atom between the sites, with an empty site beside it, has sometimes just swung aside by about 1 Å, with its bonds whole. A small v is a vacancy.", "notes_with_values_in_HSE06_unless_they_name_another_method": ["Some of these results are doubtful; see the notes after them."], "band_gap_eV": {"HSE06": 7.24, "DD-r²SCAN": 8.59, "HISS": 8.21, "r²SCAN": 5.99}, "level_above_valence_band_eV": {"HSE06": 1.56, "DD-r²SCAN": 2.39, "HISS": 2.22, "r²SCAN": 0.83}, "distance_between_the_minima_u½Å": {"HSE06": 2.67, "DD-r²SCAN": 2.73, "HISS": 2.73, "r²SCAN": 1.86}, "longest_move_of_an_atom_Å": {"HSE06": 0.16, "DD-r²SCAN": 0.17, "HISS": 0.18, "r²SCAN": 0.1}, "part_of_each_relaxation_energy_from_ions_beyond_the_cell_eV": 0.31, "states": [{"charge": -1, "net_spin_μB": 1, "structure_in_HSE06": "An 8-fold site of Hf is empty. Of the host's other atoms, these have drawn together: O–O from 2.83 to 1.45 Å.", "relaxation_is_a_rough_one_from_an_extended_curve_in": "r²SCAN", "relaxation_energy_eV": {"HSE06": 1.08, "DD-r²SCAN": 1.44, "HISS": 1.59, "r²SCAN": 0.59}, "phonon_energy_meV": {"HSE06": 34, "DD-r²SCAN": 36, "HISS": 37, "r²SCAN": 28}, "Huang_Rhys_factor": {"HSE06": 26.0, "DD-r²SCAN": 35.0, "HISS": 38.0, "r²SCAN": 13.0}}, {"charge": -2, "net_spin_μB": 0, "structure_in_HSE06": "An 8-fold site of Hf is empty. Of the host's other atoms, these have drawn together: O–O from 2.83 to 1.45 Å.", "relaxation_energy_eV": {"HSE06": 1.52, "DD-r²SCAN": 1.64, "HISS": 1.69, "r²SCAN": 0.86}, "phonon_energy_meV": {"HSE06": 42, "DD-r²SCAN": 43, "HISS": 44, "r²SCAN": 38}, "Huang_Rhys_factor": {"HSE06": 32.0, "DD-r²SCAN": 34.0, "HISS": 35.0, "r²SCAN": 18.0}}], "electron_capture": {"reaction": "v_Hf(-1) + e⁻ → v_Hf(-2)", "centre": "repulsive", "energy_released_eV": {"HSE06": 5.68, "DD-r²SCAN": 6.19, "HISS": 5.99, "r²SCAN": 5.17}, "barrier_rests_on_an_extended_curve_in": "r²SCAN", "barrier_on_the_curves_eV": {"HSE06": "over 2.5", "DD-r²SCAN": "over 2.5", "HISS": "over 2.5", "r²SCAN": "over 2.5"}, "Marcus's_barrier_eV": {"HSE06": "over 2.5", "DD-r²SCAN": "over 2.5", "HISS": "over 2.5", "r²SCAN": "over 2.5"}, "emitted_light_eV": {"HSE06": 4.16, "DD-r²SCAN": 4.55, "HISS": 4.3, "r²SCAN": 4.31}, "its_width_at_0_K_eV": {"HSE06": 0.63, "DD-r²SCAN": 0.65, "HISS": 0.66, "r²SCAN": 0.54}, "absorbed_light_that_frees_the_carrier_eV": {"HSE06": 6.76, "DD-r²SCAN": 7.63, "HISS": 7.58}, "doubts_on_the_cross_section": "In HSE06 the capture releases over three times its relaxation energy, where one vibration gives far too little, and other routes usually take over. A point charge overstates the repulsion of so heavy or weakly screened a carrier.", "direct_multiphonon_cross_section_at_300_K_cm²": {"HSE06": "under 1e-24", "DD-r²SCAN": "under 1e-24", "HISS": "under 1e-24", "r²SCAN": "under 1e-24"}, "in_HSE06": {"coupling_eV_per_u½Å": 0.0096, "coupling_taken_at": "v_Hf(-1)", "Sommerfeld_factor_at_300_K": 8.7e-05}}, "hole_capture": {"reaction": "v_Hf(-2) + h⁺ → v_Hf(-1)", "centre": "attractive", "energy_released_eV": {"HSE06": 1.56, "DD-r²SCAN": 2.39, "HISS": 2.22, "r²SCAN": 0.83}, "barrier_rests_on_an_extended_curve_in": "HSE06, DD-r²SCAN, HISS and r²SCAN", "barrier_on_the_curves_eV": {"HSE06": 0.04, "r²SCAN": 0.03}, "Marcus's_barrier_eV": {"HSE06": 0.01, "DD-r²SCAN": 0.12, "HISS": 0.05, "r²SCAN": 0.0}, "emitted_light_eV": {"HSE06": 0.48, "DD-r²SCAN": 0.95, "HISS": 0.63}, "absorbed_light_that_frees_the_carrier_eV": {"HSE06": 3.09, "DD-r²SCAN": 4.03, "HISS": 3.9, "r²SCAN": 1.68}, "doubts_on_the_cross_section": "A value over 1.2e-14 cm² passes what s-wave scattering allows at 300 K, so it only shows that the capture is very fast.", "direct_multiphonon_cross_section_at_300_K_cm²": {"HSE06": 5.5e-13, "DD-r²SCAN": 4.7e-14, "HISS": 1.5e-13, "r²SCAN": 4.8e-13}, "its_range_among_the_hybrids_in_decades": 1.1, "in_HSE06": {"coupling_eV_per_u½Å": 0.032, "coupling_taken_at": "v_Hf(-1)", "Sommerfeld_factor_at_300_K": 42.0, "coefficient_at_300_K_cm³_per_s": 3.4e-06, "cross_section_cm²": {"150 K": 9.6e-13, "450 K": 4.2e-13}, "its_activation_energy_near_300_K_eV": -0.02}}, "agreement_between_methods": {"the_level_lies": {"in the gap's lower half": "HSE06, DD-r²SCAN, HISS and r²SCAN"}, "the_lower_barrier_on_the_curves_is": {"the hole's": "HSE06, DD-r²SCAN, HISS and r²SCAN"}, "the_electron's_capture_is": {"inverted": "HSE06, DD-r²SCAN, HISS and r²SCAN"}, "the_hole's_capture_is": {"inverted": "HSE06, DD-r²SCAN, HISS and r²SCAN"}, "range_of_λ_among_the_hybrids_as_percent_of_its_mean": 23}, "atoms_in_HSE06": {"orbital_that_takes_the_carrier": "By Löwdin's projections at x = 0.5 and one k-point, which can make like atoms differ, it has 70% on O2 (mostly p), and 2% on the half of the atoms that is furthest from the defect.", "bonds_and_near_distances_that_change_most_Å_from_-1_to_-2": ["O2–Hf1 2.361 → 2.059", "O2–O7 2.957 → 3.133", "O2–O6 2.910 → 3.072", "Hf1–O12 2.262 → 2.411", "Hf1–O11 2.270 → 2.409", "O2–O4 4.288 → 4.413", "Si1–O2 1.691 → 1.579", "Hf2–O9 2.328 → 2.230", "O10–Hf3 2.120 → 2.040"], "shortest_distances_between_a_vacancy's_neighbours_Å": ["O–O 1.45 → 1.45 (2.83 in the perfect crystal)", "O–O 2.59 → 2.60 (2.43 in the perfect crystal)", "O–O 2.60 → 2.61 (2.48 in the perfect crystal)", "O–O 2.66 → 2.67 (2.43 in the perfect crystal)", "O–O 2.66 → 2.68 (2.48 in the perfect crystal)", "O–O 2.70 → 2.67 (2.48 in the perfect crystal)"], "columns": "atom | place at x = 0, in Å from the defect's middle | move to x = 1, in Å | moments at x = 0 and 1, in μB | Bader charges likewise", "nearest_atoms": ["O1 | 1.54 0.39 1.02 | -0.01 0.01 0.01 | 0.00 0.00 | -0.81 -0.81", "O2 | 0.05 -2.09 -0.46 | -0.04 -0.13 0.09 | 0.82 0.00 | -0.88 -1.51", "O3 | -2.16 0.00 0.40 | -0.01 0.03 0.01 | 0.01 0.00 | -1.52 -1.51", "O4 | -0.02 2.20 -0.33 | 0.00 0.00 0.00 | 0.00 0.00 | -1.49 -1.49", "O5 | 0.60 1.03 1.92 | 0.00 0.01 0.01 | 0.00 0.00 | -0.86 -0.87", "O6 | 1.34 -0.01 -2.04 | 0.00 0.01 0.01 | 0.00 0.00 | -1.50 -1.50", "O7 | -1.32 -0.06 -2.12 | -0.01 0.05 -0.02 | 0.02 0.00 | -1.51 -1.52", "O8 | -0.04 -1.46 2.16 | 0.00 0.01 0.04 | 0.00 0.00 | -1.52 -1.53", "Hf1 | -0.02 -3.34 1.54 | 0.01 0.07 -0.14 | 0.00 0.00 | 2.84 2.83", "Si1 | 0.00 -3.38 -1.54 | 0.00 0.06 0.05 | 0.04 0.00 | 3.29 3.29", "O9 | 2.03 -3.25 1.03 | 0.07 -0.07 0.06 | 0.03 0.00 | -1.53 -1.54", "O10 | 0.00 -4.54 -0.44 | 0.00 -0.09 -0.08 | 0.02 0.00 | -1.54 -1.54", "O11 | 1.22 -3.41 3.44 | 0.02 0.01 0.02 | 0.00 0.00 | -1.54 -1.55", "O12 | -1.24 -3.44 3.44 | -0.02 0.02 0.02 | 0.00 0.00 | -1.54 -1.55", "Hf2 | 3.27 -3.29 3.00 | -0.02 -0.01 -0.01 | 0.00 0.00 | 2.85 2.85", "Hf3 | 0.01 -6.62 0.00 | 0.00 0.01 0.00 | 0.00 0.00 | 2.85 2.84"]}, "curves_in_HSE06": {"columns": "x | Q in u½Å | the cell's energy in eV above its own minimum, of v_Hf(-1) | of v_Hf(-2). Brackets mark a point that the curve leaves out, as one charge's electrons are changing their state there or before it, and a dash one that wasn't obtained.", "points": ["-1.66 | -4.41 | 2.598 | 7.110", "-1.21 | -3.21 | 1.395 | 5.109", "-0.78 | -2.08 | 0.594 | 3.482", "-0.37 | -0.99 | 0.138 | 2.178", "0.00 | 0.00 | 0.000 | 1.219", "0.25 | 0.67 | 0.062 | 0.714", "0.50 | 1.33 | 0.247 | 0.332", "0.75 | 2.00 | 0.517 | 0.087", "1.00 | 2.67 | (0.773) | 0.000", "1.32 | 3.52 | (1.029) | 0.163", "1.61 | 4.28 | – | 0.629", "1.88 | 5.01 | – | 1.434", "2.15 | 5.72 | – | 2.641"]}, "host_crystal": {"primitive_cell_Å": ["3.2906 3.2906 2.9854", "-3.2906 -3.2906 2.9854", "3.2906 -3.2906 -2.9854"], "supercell_matrix": [[3, 1, 1], [-1, 0, 2], [-2, -3, -2]], "nearest_image_Å": 13.7, "means_over_directions_in_r²SCAN": {"optical_permittivity": 3.72, "static_permittivity": 11.6, "mean_longitudinal_optical_phonon_meV": 95}, "masses_of_one_band_and_valley_in_HSE06": {"electron": {"density_of_states": 6.1, "harmonic_mean": 2.6}, "hole": {"density_of_states": 3.6, "harmonic_mean": 2.3}}}, "notes_on_the_results": {"notes_with_values_in_HSE06_unless_they_name_another_method": ["v_Hf(-1) is never the lowest charge (a negative U), by at least 0.21 eV: 0 and -2 are equal at 1.77 eV from the valence band's edge.", "In HSE06 and DD-r²SCAN the carrier changes its orbital on the defect between the minima. The curves keep to one orbital, so barriers beyond that change are less sure."]}, "run_times": ["HSE06 relaxation and search for lower electronic states in our DFT code, 3 runs (179 atoms): 30 to 41 s each on one H100.", "HSE06 in our DFT code: both charges' relaxations, the points of both curves, and the searches for lower electronic states (179 atoms): 275 s on one H100.", "HSE06 relaxation of the perfect supercell, and band edges in the primitive cell, in our DFT code (180 atoms): 23 s on one H200.", "HSE06 electron–phonon couplings with the band edges in our DFT code (179 atoms): 301 s on one H100.", "DD-r²SCAN in our DFT code: both charges' relaxations, the points of both curves, and the searches for lower electronic states (179 atoms): 409 s on one H100.", "DD-r²SCAN relaxation of the perfect supercell, and band edges in the primitive cell, in our DFT code (180 atoms): 21 s on one H200.", "HISS in our DFT code: both charges' relaxations, the points of both curves, and the searches for lower electronic states (179 atoms): 351 s on one H100.", "HISS relaxation of the perfect supercell, and band edges in the primitive cell, in our DFT code (180 atoms): 57 s on one H200.", "r²SCAN in our DFT code: both charges' relaxations, the points of both curves, and the searches for lower electronic states (179 atoms): 2,468 s on 32 vCPUs (Intel Xeon).", "r²SCAN relaxation of the perfect supercell, and band edges in the primitive cell, in our DFT code (180 atoms): 29 s on 32 vCPUs (AMD EPYC)."]}